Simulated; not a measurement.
{"formula": "BaCaCo2F8", "space_group": "P-1", "property": "orbital make-up of the electronic states", "method": {"name": "r²SCAN+U (U = 2.3 eV on Co), with Löwdin's projections of the states", "program": "our DFT code", "known_error": "In our tests on eleven compounds of Cr to Ni, VASP's U, which acts on other orbitals than our DFT code's, gave the d states 1 to 9 points more of the valence edge, in one made the lowest empty state another band's, and moved the d states' centre up by up to 0.4 eV and the anion's p down by up to 0.6 in the five where those were compared, while another choice of orbitals often changes a share by 10 to 60% of itself."}, "notes": ["Our DFT code projects the states on free atoms' orbitals, made orthogonal by Löwdin's method, and our own script averages over energy, so counts and shares are approximate.", "A shell's centre is the mean energy of the middle 80% of its filled states, over all its element's atoms, and its marks are the means around their 10% and 90% points. Its count includes its share of the bonds, so a formally empty shell has one too.", "What a shell has below the lowest energy that is counted, as in the 2s bands of N, O and F, is left out, so its count can be short.", "Energies are from the valence-band top, and states are counted down to −12 eV, or −17 for Ba 5p. A shell may have gaps between its marks, so its centre is a mean and needn't be a level. Weight in a distant band can pull a mark far out, and the centre too.", "The U lowers the filled states of the shell that it acts on and raises the empty ones, so these figures depend on its size.", "The shares of the highest filled and the lowest empty state are means over any states that are degenerate with them. Those within 0.3 eV can differ, since a flatter band nearby can outweigh that state.", "The rest of the states lies in shells that aren't named, such as most elements' outer s, or in no orbital, as between the atoms. Most metals' empty p shells aren't projected on, so their neighbours' counts and shares take in part of that weight.", "The empty d shells of Ba and Ca are projected on for the shares, and not for the counts.", "The d shells of Ba and Ca are wide enough to take in part of the neighbours' states, so their weight in the filled states can be too high.", "These states are calculated without spin–orbit coupling, which would split Ba 5p.", "The remaining notes are on the crystal's structure and ground state.", "In our tests on five chlorides and bromides, the gap in r²SCAN with a U was up to 1.5 eV too narrow. We have tested no fluoride, whose gap may be several eV too narrow.", "r²SCAN+U can choose the wrong magnetic order, or give one to a crystal that really has none."], "caution": "The crystal's structure or ground state is in some doubt; see the notes after the results.", "structure": {"cell": {"a": 4.018, "b": 5.278, "c": 8.448, "alpha": 84.27, "beta": 89.78, "gamma": 82.49}, "sites": [["Ba", "1a", 0, 0, 0], ["Ca", "1b", 0, 0, 0.5], ["Co", "2i", 0.4321, 0.4559, 0.6911], ["F", "2i", 0.0641, 0.701, 0.3106], ["F", "2i", 0.121, 0.7631, 0.7399], ["F", "2i", 0.4461, 0.2611, 0.4898], ["F", "2i", 0.447, 0.2822, 0.9082]], "relaxed_in": "r²SCAN+U (U = 2.3 eV on Co)", "starting_structure": "a calculated one from the Alexandria database"}, "values": {"filled_shells": {"Ba 5p": {"electrons_per_atom": 5.9, "centre_eV": -10.01, "lower_mark_eV": -10.2, "upper_mark_eV": -8.2}, "Co 3d": {"electrons_per_atom": 7.1, "centre_eV": -2.09, "lower_mark_eV": -5.0, "upper_mark_eV": 0.0}, "F 2p": {"electrons_per_atom": 5.8, "centre_eV": -3.27, "lower_mark_eV": -4.9, "upper_mark_eV": -1.8}}, "shares_within_0.3_eV_of_the_valence_band_top_percent": {"Co 3d": 85, "F 2p": 14, "the rest": 1}, "shares_within_0.3_eV_of_the_conduction_band_bottom_percent": {"Co 3d": 91, "F 2p": 4, "Ba 5d": 1, "the rest": 4}, "shares_of_the_highest_filled_state_percent": {"Co 3d": 82, "F 2p": 16, "the rest": 1}, "shares_of_the_lowest_empty_state_percent": {"Co 3d": 78, "F 2p": 3, "the rest": 18}}, "ground_state": {"method": "r²SCAN+U", "program": "our DFT code", "energy_above_hull_meV_per_atom": 82, "magnetic_order": "antiferromagnetic"}, "notes_on_the_results": {"notes": ["The highest energy at which Ba 5p holds most of the states is −9.74 eV, and the next band begins 4.15 eV above that.", "The remaining notes are on the crystal's structure and ground state.", "The electrons with a U may settle in several states, and this is the lowest that a search found in this cell."]}, "run_times": {"this_property": ["Our DFT code, r²SCAN+U single point with density of states, 2 runs (24 atoms, 60 k-points, 560-point k-mesh for the density of states, spin-polarised): 2.2 to 5.8 min each on 16 vCPUs (AMD EPYC).", "Of these, the runs added for the analysis of the shells (methods run: r²SCAN+U) used 93 vCPU-minutes.", "Of these, the runs added for the analysis of the band edges (methods run: r²SCAN+U) used 35 vCPU-minutes.", "A calculation may also rest on runs that weren't added for it."]}}